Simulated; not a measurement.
{"formula": "LiZnPO4·H2O", "space_group": "Pna2_1", "property": "refractive index and optical absorption", "method": {"name": "r²SCAN by independent particles, moved to HSE06's gap, without excitons, local fields, phonons or spin–orbit coupling", "program": "dft", "known_error": "In our tests on 54 crystals with direct gaps over 1.2 eV, it missed the refractive index measured below the gap by 3% on average, while Abbe numbers were about a quarter too high, and absorption near the edge was often only half the measured."}, "notes": ["The onsets share the error of HSE06's gap. In our tests on 19 crystals other than halides to which it gave over 6 eV, HSE06 missed the measured gap, mostly an edge of absorption, by 0.65 eV on average, and was usually too narrow.", "The remaining notes are on the crystal's structure and ground state.", "The gap in r²SCAN is typically 20 to 30% too narrow, by our tests."], "values": {"refractive_index_at_long_wavelengths": 1.55, "electronic_permittivity": 2.4, "refractive_index_at_589_nm": 1.56, "refractive_index_at_589_nm_by_polarisation": {"along a": 1.55, "along b": 1.56, "along c": 1.57}, "birefringence_at_long_wavelengths": 0.019, "birefringence_at_589_nm": 0.02, "abbe_number": 75, "onset_of_direct_absorption_at_1_per_μm_eV": 7.08, "onset_above_band_gap_eV": 0.86, "onset_of_direct_absorption_at_10_per_μm_eV": 7.64, "direct_absorption_at_589_nm_per_μm": 0, "efficiency_of_an_ideal_solar_cell_0.5_μm_thick_by_direct_absorption_percent": 0.0}, "structure": {"cell": {"a": 10.789, "b": 7.946, "c": 4.978}, "sites": [["Li", "4a", 0.1906, 0.1881, 0], ["Zn", "4a", 0.1237, 0.3786, 0.4998], ["H", "4a", -0.0168, 1.0039, 0.6118], ["H", "4a", 0.025, 0.8228, 0.5804], ["P", "4a", 0.1636, 0.5942, 0.9964], ["O", "4a", 0.0221, 0.0904, 0.9874], ["O", "4a", 0.0436, 0.6866, 0.9199], ["O", "4a", 0.1613, 0.4142, 0.8773], ["O", "4a", 0.1788, 0.5794, 0.3039], ["O", "4a", 0.2263, 0.1917, 0.3777]], "relaxed_in": "r²SCAN", "starting_structure": "a calculated one from the Materials Project"}, "ground_state": {"method": "r²SCAN", "program": "dft", "energy_above_hull_meV_per_atom": 11, "magnetic_order": "none"}, "notes_on_the_results": {"notes": ["Every transition is moved up by 1.34 eV, which makes the least direct gap 6.31 eV, as in HSE06. The band gap in HSE06 is 6.22 eV, and without phonons nothing is absorbed between the two.", "The transition across r²SCAN's least direct gap, at Γ, is forbidden or nearly so: its Kane energy 2|p|²/m is under 0.01 eV. The first transition at that point whose mean Kane energy is 1 eV or more lies 0.78 eV higher.", "Direct absorption that is under 1 per μm, but can still matter in a thick piece, begins at the least direct gap of 6.31 eV.", "Some polarisation reaches 1 per μm at 7.00 eV, and at 7.17 eV all of them do, a spread of 0.17 eV. By axis, it is first reached at 7.00 eV along a, 7.13 eV along b and 7.17 eV along c.", "Up to 13 eV, the mean ε₂, smoothed, has a peak of 1.1 at 9.2 eV.", "The remaining notes are on the crystal's structure and ground state.", "Another structure of this formula, a measured one (COD 7028168) in space group Pca2_1, lies 5 meV per atom below the crystal."]}, "run_times": {"this_property": ["HSE06 single point with band energies (40 atoms, 18 k-points, bands at 6 k-points): 67 s on 16 vCPUs (AMD EPYC).", "r²SCAN single point with independent-particle optics, 2 runs (40 atoms, 54 k-points): 23 s (1 k-point for the optics, 67 empty bands) and 2.9 min (101 empty bands) on 16 vCPUs (AMD EPYC).", "Together these used 71 vCPU-minutes."]}}